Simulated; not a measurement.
{"material": "amorphous Ge₅₀S₂₇Te₂₃", "nominal_atomic_percent": {"Ge": 50.0, "S": 27.0, "Te": 23.0}, "how_its_cells_were_made": "A learned potential (a NEP) cooled 6 melts of about 100 atoms (starting temperature 1200 K) at 0.7 K/ps, under 0.3 GPa, and another, PET-MAD, annealed them. VASP, in r²SCAN+rVV10 without spin, then relaxed each glass's atoms and volume at 0 K. The melts were cooled under a load, which was chosen to bring six trial glasses near their measured densities. So fast a quench leaves more disorder than a real glass has, and the composition may really crystallise or unmix.", "cells": 6, "density": {"method": "The volume that VASP's r²SCAN+rVV10 gave after the learned potential's quench.", "known_error": "It was about 4% under the measured density in 32 chalcogenide glasses and films.", "g_per_cm3": 4.61}, "thermal_conductivity": {"method": "Calculated by the harmonic theory of Allen and Feldman, in r²SCAN+rVV10 without spin, by our plane-wave PAW DFT code. That relaxed each cell's atoms again at its volume, to 0.003 eV/Å, and found its force constants by perturbation theory, at 300 eV and Γ. They were interpolated to 4×4×4 wavevectors, with the long-ranged forces of the Born charges. Those forces are left out in cells 1, 2, 4 and 5, where the filled and empty levels at that k-point, which may be a defect's, lie within 0.5 eV, and the levels there are smeared by 0.05 eV. A mode's diffusivity sums its couplings to the others by the heat flux, and we gave that sum's delta function a Gaussian's standard deviation of 0.43 to 0.46 meV, which is four spacings of the lower half of the modes. The modes have Bose–Einstein statistics, and the structure is frozen at every temperature. Anharmonicity, the long free paths of sound waves, any electrons' heat and a film's interfaces are left out.", "known_error": "It usually reads low, and it failed its check on changes. For about 35 chalcogenide glasses and films at room temperature, it gave a median of about 0.75 of the measured value, and 0.6 to 1.15 for eight in ten. Most bulk selenides read about 0.7, as did Ge₂Sb₂Te₅, the best-measured film, while one laboratory's films and two Te-rich glasses mostly read high. It followed the changes among bulk Ge–Ga–Se glasses, but among like tellurides it did worse than assuming none. Other temperatures are unchecked, and many such glasses soften or crystallise below 600 K.", "numerical_tests": "In tests on about ten chalcogenide cells, another k-point moved the value at 300 K by up to 4%, and the recommended 500 eV by about 1% at most. Leaving out the Born charges' forces lowered it by 2 to 6%. VASP's force constants, with our own sum, gave 7% more in one cell. Twice the atoms moved GeSe₂'s by −1 ± 3%.", "at_300_k_w_per_m_k": 0.194, "its_standard_error_over_the_cells": 0.005, "by_cell_at_300_k_w_per_m_k": {"1": 0.21, "2": 0.192, "3": 0.171, "4": 0.205, "5": 0.192, "6": 0.192}, "thermal_diffusivity_at_300_k_mm2_per_s": 0.133, "by_temperature_w_per_m_k": {"100 K": 0.172, "150 K": 0.184, "200 K": 0.189, "250 K": 0.192, "300 K": 0.194, "400 K": 0.195, "500 K": 0.196, "600 K": 0.196}}, "minimum_thermal_conductivity": {"method": "Cahill and Pohl's formula, for comparison, with the speeds of sound from Voigt's averages of VASP's r²SCAN+rVV10 elastic constants. For those a learned potential proposed how the ions follow a strain.", "known_error": "It reads high. For about 35 chalcogenides, the value at 300 K was a median 1.3 times the measured one, and 1.1 to 2.1 for eight in ten. Such cells' Young's moduli average about 14% under the measured ones, so the speeds are probably a little low.", "longitudinal_and_transverse_speeds_km_per_s": [2.95, 1.65], "at_300_k_w_per_m_k": 0.38, "at_high_temperature_w_per_m_k": 0.39}, "thermodynamics": {"method": "Our harmonic sums over the same r²SCAN+rVV10 modes of our DFT code, at constant volume.", "known_error": "They weren't checked against measurements. They leave out anharmonicity, expansion, the glass transition and the configurational entropy.", "heat_capacity_j_per_g_k": {"100 K": 0.225, "150 K": 0.271, "200 K": 0.295, "250 K": 0.308, "300 K": 0.316, "400 K": 0.324, "500 K": 0.328, "600 K": 0.33}, "vibrational_entropy_at_300_k_j_per_k_and_mole_of_atoms": 38.8, "zero_point_energy_mev_per_atom": 28.9}, "vibrations": {"method": "Our sums over the same harmonic r²SCAN+rVV10 modes and Allen–Feldman diffusivities of our DFT code, with the cells pooled. A participation ratio is 1 where all atoms share a mode's energy equally.", "known_error": "They weren't checked against measurements. In four cells of various glasses, VASP's wavenumbers agreed within about 5 cm⁻¹ (root mean square). So small a cell describes the lowest band poorly, and overstates a localised mode's participation ratio.", "columns": ["per cent of the modes", "their mean diffusivity in mm²/s", "per cent of the conductivity at 300 K", "their mean participation ratio at Γ", "per cent of the infrared intensity at Γ, by the Born charges of cells 3 and 6"], "by_wavenumber_per_cm": {"0 to 50": [12.0, 0.366, 35.2, 0.37, 1.9], "50 to 100": [25.5, 0.198, 40.1, 0.43, 7.3], "100 to 150": [18.1, 0.103, 14.4, 0.34, 13.3], "150 to 200": [15.1, 0.051, 5.9, 0.21, 12.3], "200 to 250": [9.7, 0.028, 2.0, 0.12, 10.0], "250 to 300": [7.7, 0.021, 1.1, 0.08, 18.9], "300 to 350": [6.8, 0.02, 0.9, 0.06, 23.0], "350 to 400": [4.8, 0.013, 0.4, 0.05, 12.4], "400 to 450": [0.3, 0.0, 0.0, 0.03, 0.8]}}, "run_times": ["r²SCAN+rVV10 relaxation, perturbation theory and Allen–Feldman sums in our DFT code, 4 runs (100 atoms): 649 to 907 s each on 16 vCPUs (AMD EPYC).", "r²SCAN+rVV10 relaxation, perturbation theory with a field and Allen–Feldman sums in our DFT code, 2 runs (100 atoms): 776 to 860 s each on 16 vCPUs (AMD EPYC)."]}